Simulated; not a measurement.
{"formula": "(CO2)(Cl2)", "space_group": "C2/m", "property": "band gap", "method": {"name": "HSE06, without phonons or spin–orbit coupling, but for the values that name the coupling", "program": "dft", "known_error": "In our tests on crystals of molecules or rare-gas atoms, HSE06's gap was 2 to 4.6 eV narrower than our G₀W₀'s and 3.8 narrower than one measured band gap, though 0.3 above one edge of absorption."}, "notes": ["HSE06's band edges were sought on its k-mesh, at points where the ground state's bands lie at or near their edges, and where its own levels pointed to a narrower gap. So a place that symmetry doesn't fix is usually taken from those bands, and is only rough.", "Coordinates of k are in the reciprocal axes of the conventional cell."], "structure": {"cell": {"a": 4.776, "b": 5.78, "c": 7.424, "beta": 108.72}, "sites": [["C", "2a", 0, 0, 0], ["O", "4i", 0.1666, 0, 0.9155], ["Cl", "4i", 0.4272, 0, 0.6115]], "relaxed_in": "r²SCAN+rVV10", "starting_structure": "a calculated one from the Alexandria database"}, "values": {"band_gap_eV": 4.59, "gap_type": "indirect", "valence_top_at": "near k = (0.48, 0.17, 0.06)", "conduction_bottom_at": "zone-boundary point k = (0, 1, 0.5)", "least_direct_gap_eV": 4.76, "least_direct_gap_at": "zone-boundary point k = (0, 0, 0.5)", "band_gap_with_spin_orbit_eV": 4.57}, "ground_state": {"method": "r²SCAN+rVV10", "program": "dft", "energy_above_hull_meV_per_atom": 27, "band_gap_eV": 3.26, "magnetic_order": "none"}, "notes_on_the_results": {"notes": ["The gap with spin–orbit coupling is HSE06's, less the 0.02 eV that the coupling takes from the gap in r²SCAN on this structure."]}, "run_times": {"this_property": ["HSE06 single point with band energies (5 atoms, 48 k-points, bands at 7 k-points): 5 s on 16 vCPUs (Intel Xeon).", "r²SCAN single point, 2 runs (5 atoms): 4 s (96 k-points) and 7 s (384 k-points) on 4 vCPUs (Intel Xeon).", "r²SCAN single point with band energies, 2 runs (5 atoms, 96 k-points): 5 s (bands at 44 k-points) and 7 s (bands at 165 k-points) on 4 vCPUs (Intel Xeon).", "r²SCAN+SOC single point with band energies (5 atoms, 96 k-points, with a search for the band edges over many further k-points): 4 s on 16 vCPUs (Intel Xeon).", "Together these used 3.9 vCPU-minutes.", "Of these, the runs added for a study of the band edges with spin–orbit coupling (methods run: r²SCAN, r²SCAN+SOC) used 2.6 vCPU-minutes.", "A calculation may also rest on runs that weren't added for it."]}}